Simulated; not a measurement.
{"formula": "MgHgSeS", "space_group": "R3m", "property": "surface energy and band edges", "of": {"face": "(1 1 -2 0)", "termination": "MgHgSeS, with MgHgSeS at 2.09 Å beneath it as cut"}, "method": {"name": "r²SCAN+rVV10 on a slab, with HSE06 for the band edges that are marked so", "program": "dft", "known_error": "In our tests on ten faces, ionisation energies were on average 0.4 eV off in HSE06 and 0.8 in r²SCAN, and up to 1.1 and 1.7 too low (MgO), and seven faces' affinities 0.3 and 0.4 eV off on average, and up to 0.9 and 1.2; the surface energy is untested."}, "notes": ["The cut breaks 4.1 Hg–Se (2.63 Å) and 4.1 Mg–S (2.49 Å) bonds per nm², for the two new faces together.", "The slab is bare and stoichiometric. A learned potential (PET-OMat) chose its cut and starting positions, from which r²SCAN+rVV10 relaxed it, with its middle held. A reconstruction may have been missed.", "The values leave out spin–orbit coupling.", "The remaining notes are on the crystal's structure and ground state.", "Without spin–orbit coupling, a narrow gap in r²SCAN+rVV10 of a compound of Sb, Te, Hg or Tl can be too wide as well as too narrow."], "values": {"surface_energy_J_per_m2": 0.46, "ionisation_energy_eV": 5.47, "electron_affinity_eV": 4.72, "ionisation_energy_hse06_eV": 5.73, "electron_affinity_hse06_eV": 4.5, "gap_at_face_eV": 0.75, "tensile_surface_stress_averaged_over_directions_N_per_m": 0.4, "outer_atoms_move_out_from_slab_middle_A": {"Mg": -0.65, "Hg": -0.3, "Se": 0.47, "S": -0.18}}, "structure": {"cell": {"a": 4.172, "c": 20.421}, "sites": [["Mg", "3a", 0, 0, 0], ["Hg", "3a", 0, 0, 0.4888], ["Se", "3a", 0, 0, 0.8739], ["S", "3a", 0, 0, 0.3639]], "relaxed_in": "r²SCAN+rVV10", "starting_structure": "a calculated one from the Alexandria database", "slab": {"atoms": 40, "thickness_A": 20.9, "surface_cell": {"a": 7.22, "b": 7.23, "gamma": 109.5}}}, "ground_state": {"method": "r²SCAN+rVV10", "program": "dft", "energy_above_hull_meV_per_atom": 99, "magnetic_order": "none"}, "run_times": {"this_property": ["The learned potential PET-OMat, first guess at the structure, which DFT may not use (4 atoms): 10 s on 4 vCPUs (AMD EPYC).", "The learned potential PET-OMat, screening and relaxations of candidate slabs, 5 runs (at most 128 atoms): from 28 s (1 face) to 3.0 min (12 faces) on 16 vCPUs, summing to 5.5 min.", "r²SCAN+rVV10 relaxation in a fixed cell (28 atoms, 16 k-points, cell with vacuum, 6 steps): 1.9 min on 4 vCPUs (Intel Xeon 6975P-C).", "r²SCAN+rVV10 relaxation in a fixed cell, 3 runs (cell with vacuum): from 33 s (20 atoms, 18 k-points, 9 steps) to 71 s (40 atoms, 16 k-points, 8 steps) on 16 vCPUs (AMD EPYC), summing to 2.5 min.", "r²SCAN+rVV10 single point, 9 runs: from 10 s (4 atoms, 272 k-points) to 95 s (4 atoms, 2,002 k-points) on 4 vCPUs, summing to 6.5 min.", "r²SCAN+rVV10 single point, 20 runs: from 14 s (28 atoms, 9 k-points, cell with vacuum) to 3.7 min (56 atoms, 49 k-points, cell with vacuum) on 16 vCPUs, summing to 22 min.", "r²SCAN+rVV10 single point with band energies, 2 runs (cell with vacuum): 51 s (28 atoms, 28 k-points, bands at 26 k-points) and 64 s (40 atoms, 16 k-points, bands at 20 k-points) on 16 vCPUs (AMD EPYC).", "r²SCAN+rVV10 single point with band energies (4 atoms, 196 k-points, bands at 1 k-point): 8 s on 4 vCPUs (AMD EPYC).", "HSE06 single point with band energies (4 atoms, 196 k-points, bands at 1 k-point): 23 s on 16 vCPUs (AMD EPYC).", "HSE06 single point (28 atoms, 9 k-points, cell with vacuum): 71 s on 16 vCPUs (AMD EPYC).", "Together these used 9.4 vCPU-hours.", "These runs were for 9 cuts of its faces together."]}}